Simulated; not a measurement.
{"material": "amorphous SiO₂/largely crystalline HfO₂ with an oxide layer of 75% P and 25% Ba", "family": "dipole layers between amorphous silica and largely crystalline hafnia", "design": {"dopant": "P", "codopant": "Ba", "share": 25}, "added_cations_1e14_per_cm2": {"Ba": 1.81, "P": 5.44}, "method": "Learned potentials made this structure. NEP89 quenched the two films, and PET-MAD relaxed them, and then, with every mass set to 25 u, melted the middle of the stack at 5000 K, held it at 3200 K for 4.5 ps, cooled it to 1400 K in 9 ps and then to 100 K, and relaxed it. r²SCAN at 500 eV (PAW, Γ point, dipole correction) then relaxed it for up to 12 steps, towards 0.12 eV/Å. Atoms tagged 0 stayed where the potentials put them, and those tagged 2 moved as one body. The undoped stacks' and crystalline oxides' values were calculated beforehand in the DFT code, with the same PAW files. A threshold shift is the vacuum step of a blank, which is the same stack with a layer of HfO₂, less this stack's. In trials with P alone, no chain of bonds joined the silica to the hafnia in 3 of 16 cells. The shift of such a cell is that of two separate faces with the oxide between them, and not of a bonded gate stack.", "check_against_measurements": "This method missed its check: for six elements, differences between mean shifts were 0.32 V off, where 0.25 was allowed and predicting no change gives 0.44. That supports a large change's direction, and not its size. The other quantities are unchecked. No measured shift was compared for Ba. No measured shift was compared for P.", "limits": "There is no silicon channel, gate metal or fixed charge, and the layer was put at the interface by hand. The potentials have no explicit long-range electrostatics. PET-MAD's energies favour large dipoles more than r²SCAN's do, so it probably exaggerates differences between layers. The slab's free faces can set its gap. The melt's height is fixed by an assumed volume for each oxide, which the added thickness mostly repeats.", "note": "This is one small glass. Its step scatters from glass to glass by 0.6 to 1.2 V, depending on the layer, so only the mean of many is a prediction. A state's shares are as the DFT code divides it among the atoms, and another division would give other shares.", "zero_of_the_shifts": "The blank only adds HfO₂ to HfO₂, which should shift nothing, yet its vacuum step lies 0.26 ± 0.05 V from that of the stack with no layer, for an unknown cause. So the zero of these shifts is unsure by about that much, and those from the blank were mostly more negative than the measured ones.", "threshold_shift_of_all_cells_V": {"mean": -0.817, "standard_error": 0.097, "cells": 127, "mean_from_the_stack_with_no_layer": -0.553}, "r2SCAN": {"vacuum_step_hafnia_less_silica_eV": -1.118, "slab_gap_eV": 3.78, "highest_filled_state_shares": {"O": 0.93, "Si": 0.05, "Hf": 0.0, "Ba": 0.02, "P": 0.0}, "lowest_empty_state_shares": {"O": 0.41, "Si": 0.0, "Hf": 0.59, "Ba": 0.0, "P": 0.0}, "threshold_shift_V": 0.12, "largest_force_left_eV_per_angstrom": 0.165, "dopants": {"Ba": {"effective_coordination_number": 5.45, "oxygen_bond_angstrom": 2.708, "share_of_its_oxygens_on_Si": 0.27, "share_of_its_oxygens_on_Hf": 0.36}, "P": {"effective_coordination_number": 3.92, "oxygen_bond_angstrom": 1.537, "share_of_its_oxygens_on_Si": 0.09, "share_of_its_oxygens_on_Hf": 0.7}}, "Si_O_Si_bridges": 46, "oxygens_on_one_Si": 4, "O_O_bonds": 0}, "structure_from_the_learned_potentials": {"cell_angstrom": [10.5, 10.5, 31.0], "elements": "O O Si Si Si Si O Si O O O Si O O O O O O O O Si Si Si Si O O O O O O O Si O O O O O O Si O Si O O O Si Si Si Si O O Si Si Si O O O Si O O O O O O Si Si Si O O O O O O Hf O O O Hf O Hf O O Hf Hf O Hf O O O O Hf O Hf Hf O O O O O O O O O O O O O O O O Hf O O Hf Hf O Hf O O O O Hf Hf Hf O Hf Hf Hf Hf O O O O O O Hf O O O O Hf Hf O O Hf O O Ba P O O O O P O O O O P O P O P O Ba O O O O P", "tags": "0100001111100111010100100100001000100110110110111110111110110001001100001121112222212221222111221122212121111112122221121212122112112221121121211111111111111111111111111", "positions_angstrom": [[1.488, 1.186, 7.297], [3.927, 1.493, 10.33], [5.208, 3.607, 6.642], [2.001, 6.512, 8.862], [0.108, 1.765, 7.992], [2.524, 10.424, 7.072], [10.154, 2.885, 11.598], [8.362, 10.35, 15.172], [3.515, 3.205, 12.143], [4.213, 0.449, 12.699], [5.949, 2.266, 12.118], [10.142, 4.735, 8.292], [2.964, 9.984, 8.59], [9.291, 0.397, 10.648], [4.624, 9.514, 10.567], [8.0, 10.019, 13.64], [0.076, 7.246, 5.498], [9.579, 8.207, 10.52], [6.92, 10.474, 6.51], [5.767, 8.68, 12.969], [5.449, 0.636, 6.844], [6.545, 5.991, 6.783], [4.011, 4.743, 11.848], [3.738, 6.014, 6.506], [5.057, 3.62, 8.258], [6.648, 3.956, 10.322], [7.717, 6.801, 6.027], [5.443, 2.107, 6.165], [2.614, 6.814, 5.674], [1.752, 9.341, 6.14], [2.236, 7.196, 10.297], [5.653, 4.68, 9.321], [9.348, 0.839, 7.483], [1.266, 7.563, 7.866], [7.324, 9.349, 11.164], [9.539, 5.99, 7.471], [3.376, 6.123, 8.091], [3.222, 8.448, 12.519], [9.35, 4.226, 11.225], [9.103, 8.836, 6.613], [4.498, 9.396, 12.177], [0.546, 1.744, 9.524], [10.342, 3.314, 7.512], [4.958, 1.936, 15.361], [6.575, 3.757, 11.926], [9.23, 7.217, 6.427], [4.393, 1.848, 11.834], [7.39, 8.876, 12.689], [4.384, 5.091, 10.304], [9.198, 4.36, 9.597], [0.08, 1.379, 11.042], [4.172, 0.146, 9.469], [2.262, 7.288, 11.9], [8.088, 4.062, 12.305], [1.079, 0.72, 12.052], [0.776, 7.593, 12.481], [9.781, 7.278, 11.859], [7.96, 9.428, 8.707], [3.318, 9.491, 15.574], [2.075, 7.711, 16.754], [6.523, 4.466, 6.216], [3.907, 4.44, 6.078], [3.986, 0.092, 6.324], [8.607, 9.51, 10.199], [1.427, 7.761, 6.25], [8.323, 10.082, 7.281], [5.484, 4.803, 12.62], [3.001, 5.886, 12.407], [5.176, 6.732, 6.316], [1.083, 5.178, 8.902], [6.45, 5.825, 8.434], [5.37, 0.556, 8.463], [8.926, 9.501, 20.283], [9.349, 3.425, 17.808], [7.474, 4.316, 23.68], [0.535, 0.11, 20.058], [5.851, 8.128, 18.819], [0.264, 5.59, 19.74], [7.475, 8.097, 25.059], [0.48, 6.85, 23.477], [3.975, 4.322, 23.689], [5.726, 5.432, 23.963], [3.973, 8.1, 25.064], [6.959, 0.398, 15.818], [5.725, 0.188, 23.971], [0.475, 4.321, 23.689], [9.225, 1.551, 25.452], [4.229, 8.385, 20.114], [2.224, 1.556, 25.459], [3.975, 2.852, 25.083], [5.725, 1.553, 25.449], [0.664, 6.968, 21.262], [6.296, 4.669, 20.471], [2.218, 8.216, 21.687], [2.225, 9.248, 25.496], [2.225, 4.0, 25.502], [2.548, 0.355, 21.731], [8.99, 0.47, 21.754], [9.221, 3.996, 25.501], [0.478, 9.575, 23.679], [3.967, 1.602, 23.496], [8.054, 5.565, 20.33], [2.223, 6.805, 25.442], [9.605, 8.112, 21.416], [7.473, 1.598, 23.494], [2.283, 2.757, 21.018], [1.026, 2.664, 15.982], [5.472, 5.842, 21.85], [9.178, 9.254, 18.247], [7.28, 1.712, 21.432], [7.196, 8.587, 20.121], [3.963, 6.851, 23.478], [9.263, 4.175, 19.654], [0.477, 8.098, 25.064], [5.727, 9.244, 25.491], [2.225, 0.194, 23.977], [7.475, 9.571, 23.673], [7.364, 7.661, 17.412], [7.482, 3.119, 19.962], [3.973, 9.575, 23.679], [2.33, 9.517, 20.089], [0.475, 2.851, 25.084], [4.062, 1.963, 21.401], [9.226, 6.801, 25.431], [0.717, 1.631, 21.363], [9.225, 5.432, 23.963], [2.224, 5.438, 23.968], [3.774, 6.859, 21.412], [9.499, 0.959, 15.352], [5.728, 3.998, 25.502], [6.199, 1.919, 17.622], [10.283, 4.457, 15.038], [5.723, 6.804, 25.43], [0.477, 1.603, 23.496], [7.475, 2.849, 25.08], [2.234, 5.651, 21.852], [2.837, 9.721, 18.086], [9.224, 9.241, 25.489], [5.719, 3.122, 21.756], [9.371, 2.908, 15.983], [9.226, 0.188, 23.972], [5.697, 10.017, 18.041], [7.473, 6.844, 23.475], [1.087, 6.522, 18.08], [5.711, 0.55, 21.889], [4.253, 4.845, 17.134], [4.184, 6.248, 15.073], [5.958, 0.816, 18.739], [4.457, 7.938, 17.179], [8.811, 8.913, 15.822], [1.12, 7.998, 19.481], [4.485, 3.975, 19.538], [4.209, 5.15, 18.585], [9.922, 5.691, 11.622], [9.847, 3.024, 21.117], [2.363, 4.407, 14.638], [7.336, 2.854, 15.631], [6.266, 1.808, 16.006], [3.005, 5.977, 19.094], [3.191, 8.798, 16.902], [4.749, 1.264, 19.551], [8.774, 8.193, 17.23], [8.45, 7.614, 12.786], [2.023, 0.848, 14.387], [1.398, 4.956, 16.89], [5.488, 6.044, 19.013], [7.248, 0.675, 19.577], [9.788, 7.051, 17.219], [1.24, 4.161, 15.584]]}, "structure_after_r2SCAN": {"cell_angstrom": [10.5, 10.5, 31.0], "elements": "O O Si Si Si Si O Si O O O Si O O O O O O O O Si Si Si Si O O O O O O O Si O O O O O O Si O Si O O O Si Si Si Si O O Si Si Si O O O Si O O O O O O Si Si Si O O O O O O Hf O O O Hf O Hf O O Hf Hf O Hf O O O O Hf O Hf Hf O O O O O O O O O O O O O O O O Hf O O Hf Hf O Hf O O O O Hf Hf Hf O Hf Hf Hf Hf O O O O O O Hf O O O O Hf Hf O O Hf O O Ba P O O O O P O O O O P O P O P O Ba O O O O P", "tags": "0100001111100111010100100100001000100110110110111110111110110001001100001121112222212221222111221122212121111112122221121212122112112221121121211111111111111111111111111", "positions_angstrom": [[1.488, 1.186, 7.297], [3.893, 1.493, 10.325], [5.208, 3.607, 6.642], [2.001, 6.512, 8.862], [0.108, 1.765, 7.992], [2.524, 10.424, 7.072], [10.224, 2.951, 11.58], [7.527, 10.38, 15.398], [3.47, 3.217, 12.172], [4.105, 0.448, 12.714], [5.885, 2.222, 12.104], [10.142, 4.735, 8.292], [2.964, 9.984, 8.59], [9.282, 0.46, 10.627], [4.578, 9.51, 10.572], [7.652, 10.126, 13.806], [0.076, 7.246, 5.498], [9.541, 8.261, 10.566], [6.92, 10.474, 6.51], [5.675, 8.683, 12.92], [5.449, 0.636, 6.844], [6.545, 5.991, 6.783], [4.023, 4.749, 11.867], [3.738, 6.014, 6.506], [5.057, 3.62, 8.258], [6.643, 3.924, 10.3], [7.717, 6.801, 6.027], [5.443, 2.107, 6.165], [2.614, 6.814, 5.674], [1.752, 9.341, 6.14], [2.215, 7.196, 10.294], [5.653, 4.68, 9.321], [9.348, 0.839, 7.483], [1.266, 7.563, 7.866], [7.318, 9.478, 11.219], [9.539, 5.99, 7.471], [3.376, 6.123, 8.091], [3.136, 8.444, 12.519], [9.312, 4.231, 11.226], [9.103, 8.836, 6.613], [4.403, 9.408, 12.18], [0.561, 1.763, 9.514], [10.342, 3.314, 7.512], [4.091, 2.043, 15.406], [6.548, 3.697, 11.902], [9.23, 7.217, 6.427], [4.317, 1.834, 11.846], [7.288, 8.971, 12.739], [4.382, 5.095, 10.312], [9.197, 4.37, 9.593], [0.083, 1.424, 11.028], [4.172, 0.146, 9.469], [2.224, 7.262, 11.89], [8.07, 3.919, 12.282], [1.069, 0.764, 12.046], [0.74, 7.514, 12.512], [9.701, 7.329, 11.904], [7.96, 9.428, 8.707], [2.063, 9.824, 15.801], [0.796, 8.056, 16.995], [6.523, 4.466, 6.216], [3.907, 4.44, 6.078], [3.986, 0.092, 6.324], [8.583, 9.569, 10.221], [1.427, 7.761, 6.25], [8.323, 10.082, 7.281], [5.5, 4.767, 12.586], [2.964, 5.865, 12.425], [5.176, 6.732, 6.316], [1.083, 5.178, 8.902], [6.45, 5.825, 8.434], [5.37, 0.556, 8.463], [7.732, 9.638, 20.469], [8.379, 3.578, 18.035], [6.316, 4.496, 23.848], [-0.655, 0.264, 20.252], [4.649, 8.313, 18.978], [-0.878, 5.727, 19.888], [6.316, 8.277, 25.227], [-0.679, 7.03, 23.646], [2.816, 4.502, 23.858], [4.567, 5.612, 24.131], [2.814, 8.28, 25.233], [6.002, 0.423, 15.774], [4.566, 0.368, 24.14], [-0.684, 4.501, 23.857], [8.066, 1.731, 25.62], [3.033, 8.549, 20.281], [1.065, 1.736, 25.627], [2.816, 3.032, 25.251], [4.566, 1.733, 25.617], [-0.491, 7.112, 21.413], [5.1, 4.829, 20.594], [1.028, 8.379, 21.876], [1.066, 9.428, 25.664], [1.066, 4.18, 25.67], [1.385, 0.515, 21.904], [7.821, 0.627, 21.941], [8.062, 4.176, 25.669], [-0.681, 9.755, 23.847], [2.808, 1.783, 23.664], [6.847, 5.744, 20.417], [1.065, 6.986, 25.611], [8.433, 8.234, 21.565], [6.315, 1.778, 23.662], [1.151, 2.891, 21.152], [0.098, 2.922, 16.081], [4.303, 5.986, 22.0], [8.031, 9.279, 18.456], [6.127, 1.869, 21.593], [5.974, 8.779, 20.299], [2.804, 7.031, 23.647], [8.097, 4.345, 19.844], [-0.682, 8.278, 25.232], [4.568, 9.424, 25.659], [1.066, 0.374, 24.145], [6.316, 9.751, 23.841], [6.164, 7.756, 17.618], [6.327, 3.281, 20.13], [2.814, 9.755, 23.847], [1.121, 9.674, 20.282], [-0.684, 3.031, 25.252], [2.933, 2.092, 21.545], [8.067, 6.981, 25.599], [-0.436, 1.804, 21.531], [8.066, 5.612, 24.131], [1.066, 5.618, 24.136], [2.628, 7.053, 21.616], [8.578, 0.963, 15.906], [4.569, 4.178, 25.67], [5.298, 1.994, 17.663], [9.105, 4.522, 15.131], [4.564, 6.984, 25.598], [-0.682, 1.783, 23.665], [6.316, 3.029, 25.248], [1.105, 5.824, 21.999], [1.66, 10.03, 18.327], [8.065, 9.421, 25.657], [4.539, 3.282, 21.902], [8.463, 2.936, 16.254], [8.068, 0.368, 24.14], [4.627, 10.192, 18.169], [6.314, 7.024, 23.643], [-0.062, 6.647, 18.214], [4.559, 0.702, 22.037], [3.209, 5.064, 17.174], [2.586, 6.598, 15.272], [4.952, 0.988, 18.85], [3.189, 8.217, 17.372], [7.705, 8.886, 16.033], [-0.006, 8.108, 19.633], [3.364, 4.122, 19.56], [3.082, 5.312, 18.633], [9.721, 5.743, 11.651], [8.696, 3.211, 21.318], [1.117, 4.551, 14.417], [6.48, 2.877, 15.701], [5.396, 1.854, 16.053], [1.813, 6.06, 19.089], [1.944, 9.116, 17.12], [3.786, 1.522, 19.663], [7.597, 8.216, 17.453], [8.432, 7.783, 12.861], [1.71, 1.458, 14.387], [0.396, 5.382, 16.659], [4.288, 6.243, 19.161], [6.227, 0.833, 19.712], [8.563, 7.034, 17.467], [0.112, 4.378, 15.516]]}, "run_times": ["melt and quench of 2 cells with the learned potential PET-MAD, 64 runs (169 atoms): 2,009 to 7,471 s each on 4 vCPUs (AMD EPYC, Intel Xeon).", "r²SCAN relaxation, 128 runs (169 atoms): 152 to 1,384 s each on 16 vCPUs (AMD EPYC, Intel Xeon).", "HSE06 single point, 4 runs (169 atoms): 619 to 763 s each on 16 vCPUs (AMD EPYC)."]}